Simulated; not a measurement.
{"formula": "SO3", "space_group": "Ama2", "property": "relaxed structure and formation energy", "method": {"name": "r²SCAN+rVV10", "program": "dft", "known_error": "On crystals of molecules or chains in our tests, it missed measured formation enthalpies by 0.07 eV per atom and volumes by 3% on average. Its competing phases and elements may have used any of our builds. Put on one zero, their energies agreed within 0.13 meV per atom in nine of ten, but about one magnetic run in fifty ended in another state."}, "notes": ["The hull is built from a list of measured and predicted phases of these elements, in the same method. Most of those were relaxed by a learned potential and then loosely by DFT, which in a few left the potential's cell as it was.", "A label such as O1 counts that element's sites, in the structure's order.", "The gap in r²SCAN+rVV10 is typically 20 to 30% too narrow, by our tests."], "caution": "Some of these results are doubtful; see the notes after them.", "values": {"formation_energy_eV_per_atom": -1.13, "energy_above_hull_meV_per_atom": 34, "cohesive_energy_eV_per_atom": 4.04, "band_gap_eV": 5.29, "gap_is_direct": false, "least_direct_gap_eV": 5.32, "density_g_per_cm3": 2.65, "volume_Å3_per_atom": 12.56, "magnetic_order": "none", "dimensions_of_bonding": 1, "is_polar": true, "nearest_neighbours_Å": {"S–O": 1.41}, "neighbours": {"S": "4 O (2 at 1.41 and 2 at 1.63 Å, the nearest two 125° apart)", "O1": "2 S at 1.63 Å (129° apart)", "O2": "1 S at 1.41 Å", "O3": "1 S at 1.41 Å"}, "lowest_mixture_of_other_formulas": [{"formula": "S2O5", "space_group": "P2_1/c", "share_of_atoms": 0.875, "formation_energy_eV_per_atom": -1.086, "structure_is_by_analogy": true}, {"formula": "O2", "space_group": "C2/m", "share_of_atoms": 0.125, "formation_energy_eV_per_atom": -0.068, "structure_is_from": "the Materials Project"}], "energy_above_that_mixture_meV_per_atom": -171}, "measured": ["Measured on SO3 (phase not stated): cohesive energy 1480.8 kJ/mol (enthalpy of atomisation at 298 K).", "Measured on SO3 (phase not stated): cohesive energy 3.8369 eV per atom (enthalpy of atomisation at 298 K).", "Measured on SO3 (phase not stated): cohesive energy 1480.8 kJ/mol (298 K).", "Measured on SO3 (gamma, Pna21): density 2290 kg/m³ (263 K).", "Measured on SO3 (γ, Pna21): density 2.29 g/cm³.", "Measured on SO3 (phase not stated): density 2.29 g/cm³ (298 K).", "Measured on SO3 (phase not stated): formation enthalpy -108.6 kcal/mol (298 K).", "Measured on SO3 (β, P21/c): formation enthalpy -454.5 kJ/mol (298 K).", "Measured on SO3 (α): formation enthalpy -454.5 kJ/mol, or -1.178 eV/atom (298 K).", "Measured on SO3 (Pna21): volume 14.49 Å³/atom (diffraction).", "Measured on SO3 (Pna21): volume 14.34 Å³/atom (diffraction)."], "structure": {"cell": {"a": 4.78, "b": 8.93, "c": 4.71}, "sites": [["S", "4b", 0.25, 0.0951, 0], ["O", "4a", 0, 0, 0.1497], ["O", "4b", 0.25, 0.075, 0.7039], ["O", "4b", 0.25, 0.235, 0.1385]], "relaxed_in": "r²SCAN+rVV10", "before_relaxation": {"source": "a calculated one from the Open Quantum Materials Database", "space_group": "Ama2", "cell": {"a": 4.819, "b": 8.296, "c": 4.622}, "sites": [["S", "4b", 0.25, 0.1043, 0], ["O", "4a", 0, 0, 0.1502], ["O", "4b", 0.25, 0.0884, 0.6962], ["O", "4b", 0.25, 0.2522, 0.1517]]}}, "notes_on_the_results": {"notes": ["DFT reaches this structure both by itself and after a learned potential has taken the relaxation's first steps. No distortion of lower symmetry was looked for, except any that an order of spins or orbitals brings, so the crystal may be unstable against one.", "Through its 4 O, S shares corners with 2 S (S–O–S 129°).", "The strongest bonds, judged by their lengths, form chains, and the shortest contact between those is O–O at 2.95 Å.", "The formation energy is relative to orthorhombic S₈ and O₂ molecules.", "The crystal lies 34 meV per atom above another structure of this formula, a measured one (COD 9010982) in space group P2_1/c. That structure has a formation energy of −1.164 eV per atom and 12.7 Å³ per atom, and is listed with 16 atoms in its primitive cell. On its own mesh of k-points, that structure's gap is 6.1 eV in r²SCAN+rVV10.", "No moments survive from a start with parallel spins.", "The band gap is indirect, from the zone-boundary point k = (0, 1, 0) to Γ. The least direct gap lies at Γ. Here k is in the reciprocal axes of the conventional cell."]}, "run_times": {"relaxation_and_ground_state": ["The learned potential PET-MAD, first guess at the structure, which DFT may not use (8 atoms): 14 s on 4 vCPUs (AMD EPYC).", "r²SCAN+rVV10 single point, 2 runs (8 atoms, spin-polarised): 7 s (90 k-points) and 9 s (96 k-points) on 4 vCPUs (AMD EPYC).", "r²SCAN+rVV10 relaxation, 3 runs (8 atoms): from 11 s (72 k-points, 3 steps) to 24 s (96 k-points, 11 steps) on 4 vCPUs (AMD EPYC), summing to 52 s.", "r²SCAN+rVV10 relaxation (8 atoms, 448 k-points, 2 steps): 6 s on 16 vCPUs (AMD EPYC).", "r²SCAN+rVV10 single point with band energies, 2 runs (8 atoms, 96 k-points): 7 s (bands at 122 k-points) and 7 s (bands at 34 k-points) on 4 vCPUs (AMD EPYC).", "Together these used 8.0 vCPU-minutes."]}}